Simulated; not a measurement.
{"formula": "Li3Ca3Bi2Sb", "space_group": "P-62m", "property": "spin–orbit splittings at the band edges", "method": {"name": "r²SCAN with spin–orbit coupling", "program": "dft", "known_error": "In our tests on 11 semiconductors with no atom heavier than tellurium, r²SCAN's split-off energies were typically 5% under the measured ones (in Carrier and Wei, arXiv:cond-mat/0403409), while its gaps are usually too narrow, and its spin splittings have had only one test against measurement (Sakano et al., arXiv:1205.3005)."}, "notes": ["The bands, and so the gap, were made self-consistent with spin–orbit coupling, with no atom moved.", "The remaining notes are on the crystal's structure and ground state.", "Without spin–orbit coupling, the gap in r²SCAN+rVV10 of a compound of Pb, Bi or Po can be far wider than the real one, as it is in PbTe and Bi₂Te₃.", "With spin–orbit coupling a gap in r²SCAN+rVV10 is usually too narrow, so it needn't be nearer the real one than the gap without."], "structure": {"cell": {"a": 7.634, "c": 4.594}, "sites": [["Li", "3f", 0.233, 0, 0], ["Ca", "3g", 0.5795, 0, 0.5], ["Bi", "2c", "1/3", "2/3", 0], ["Sb", "1b", 0, 0, 0.5]], "relaxed_in": "r²SCAN+rVV10", "starting_structure": "a calculated one from the Alexandria database"}, "values": {"r²SCAN_gap_without_the_coupling_eV": 1.25, "r²SCAN_gap_with_the_coupling_eV": 0.85, "valence_top_at": "Γ", "conduction_bottom_at": "Γ", "valence_spin_splitting_meV": 0, "valence_spin_splitting_coefficient_α_eV_Å": "under 0.05", "conduction_spin_splitting_meV": 0, "conduction_spin_splitting_coefficient_α_eV_Å": "under 0.05"}, "ground_state": {"method": "r²SCAN+rVV10", "program": "dft", "energy_above_hull_meV_per_atom": 11, "magnetic_order": "none"}, "notes_on_the_results": {"notes": ["Without the coupling, the valence edge at Γ has three levels within 75 meV. With it, the second pair of levels there lies 90 meV lower than the first, and the third 1.22 eV lower. The closest fit to one threefold level has a split-off energy of 1.17 eV. That doesn't count as a value, since without the coupling another level lies 822 meV lower, and the coupling here may be strong enough to mingle the two.", "Without the coupling, the conduction edge isn't a threefold level that lies clear of the other bands, so it gets no split-off energy.", "Spins at the valence edge: the band's two branches lie within 1 meV of each other. Near Γ they have no splitting that is linear in k, or one with a coefficient under 0.05 eV Å.", "Spins at the conduction edge: the band's two branches lie within 1 meV of each other. Near Γ they have no splitting that is linear in k, or one with a coefficient under 0.05 eV Å."]}, "run_times": {"this_property": ["r²SCAN single point, 2 runs (9 atoms): 14 s (45 k-points) and 21 s (200 k-points) on 4 vCPUs (Intel Xeon).", "r²SCAN single point with band energies, 2 runs (9 atoms, 45 k-points): 8 s (bands at 3 k-points) and 21 s (bands at 47 k-points) on 4 vCPUs (Intel Xeon).", "r²SCAN+SOC single point with band energies (9 atoms, 45 k-points, with a search for the band edges over many further k-points): 23 s on 16 vCPUs (Intel Xeon).", "Together these used 10 vCPU-minutes."]}}